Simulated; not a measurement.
{"formula": "Sr2PtSn6", "space_group": "Amm2", "property": "orbital make-up of the electronic states", "method": {"name": "r²SCAN, with Löwdin's projections of the states", "program": "our DFT code", "known_error": "In our tests on 61 crystals, our DFT code and VASP agreed within 0.05 eV on a centre and 1 point on a share nine times in ten, but another choice of orbitals often changes a share by 10 to 60% of itself, and typically moves a centre by 0.1 eV, or by 0.3 for an early metal's d and 0.7 for a metal's p."}, "notes": ["Our DFT code projects the states on free atoms' orbitals, made orthogonal by Löwdin's method, and our own script averages over energy, so counts and shares are approximate.", "A shell's centre is the mean energy of the middle 80% of its filled states, over all its element's atoms, and its marks are the means around their 10% and 90% points. Its count includes its share of the bonds, so a formally empty shell has one too.", "Energies are from the Fermi level, and states are counted down to −12 eV, or −17 for Sn 5s and Sn 5p. A shell may have gaps between its marks, so its centre is a mean and needn't be a level. Weight in a distant band can pull a mark far out, and the centre too.", "Densities of states are of both spins, and are converged to about 5%, except beside narrow peaks and in dips. Those at the Fermi level are averaged over about 0.1 eV, so beside a steep edge they take in its tail.", "The rest of the states lies in shells that aren't named, such as most elements' outer s, or in no orbital, as between the atoms. Most metals' empty p shells aren't projected on, so their neighbours' counts and shares take in part of that weight.", "The empty d shell of Sr is projected on for the shares, and not for the counts.", "The d shell of Sr is wide enough to take in part of the neighbours' states, so its weight at the Fermi level can be too high.", "These states are calculated without spin–orbit coupling, which would split Pt 5d and Sn 5p.", "The remaining notes are on the crystal's structure and ground state.", "r²SCAN puts grey tin, the reference for Sn, about 0.1 eV per atom too far below white tin, the metal (against the real difference in Mehl et al., arXiv:2010.07168). So a metal's formation energy can be about 0.1 eV too high for each Sn atom, as our fit to measured intermetallics also finds, with a wide scatter. That changes its energy above the hull only where elemental Sn is a competing phase."], "values": {"filled_shells": {"Pt 5d": {"electrons_per_atom": 9.2, "centre_eV": -3.49, "lower_mark_eV": -5.0, "upper_mark_eV": -1.7}, "Sn 5s": {"electrons_per_atom": 1.5, "centre_eV": -7.2, "lower_mark_eV": -9.5, "upper_mark_eV": -2.9}, "Sn 5p": {"electrons_per_atom": 2.8, "centre_eV": -2.53, "lower_mark_eV": -6.8, "upper_mark_eV": -0.5}}, "states_at_the_fermi_level_per_eV_per_atom": 0.37, "mean_states_per_eV_per_atom_in_ranges_from_the_fermi_level": {"−1.5 to 0 eV": 0.57, "−0.3 to 0 eV": 0.4, "0 to 0.3 eV": 0.38, "0 to 1.5 eV": 0.33}, "shares_at_the_fermi_level_percent": {"Sn 5p": 63, "Sr 4d": 21, "Pt 5d": 7, "Sn 5s": 6, "the rest": 4}, "states_at_the_fermi_level_per_eV_per_atom_of_its_element": {"Sr 4d": 0.36, "Pt 5d": 0.22, "Sn 5s": 0.031, "Sn 5p": 0.35}}, "structure": {"cell": {"a": 4.578, "b": 4.503, "c": 25.294}, "sites": [["Sr", "2a", 0, 0, 0], ["Sr", "2a", 0, 0, 0.3313], ["Pt", "2b", 0.5, 0, 0.5527], ["Sn", "2a", 0, 0, 0.6096], ["Sn", "2a", 0, 0, 0.7231], ["Sn", "2b", 0.5, 0, 0.1111], ["Sn", "2b", 0.5, 0, 0.2249], ["Sn", "2b", 0.5, 0, 0.4488], ["Sn", "2b", 0.5, 0, 0.8807]], "relaxed_in": "r²SCAN", "starting_structure": "a calculated one from the Alexandria database"}, "ground_state": {"method": "r²SCAN", "program": "our DFT code", "energy_above_hull_meV_per_atom": 50, "magnetic_order": "none"}, "notes_on_the_results": {"notes": ["Within 1.5 eV of the Fermi level the density of states, per eV and atom and averaged over about 0.1 eV, is highest (0.71) at −1.35 eV. Within 1.5 eV of the Fermi level it is lowest (0.25) at +0.75 eV."]}, "run_times": {"this_property": ["Our DFT code, r²SCAN single point with density of states, 2 runs (9 atoms, 8×8×8 k-mesh, 3,150-point k-mesh for the density of states): 79 to 83 s each on 16 vCPUs (AMD EPYC).", "Of these, the runs added for the analysis of the shells (methods run: r²SCAN) used 22 vCPU-minutes.", "Of these, the runs added for the analysis of the Fermi level (methods run: r²SCAN) used 21 vCPU-minutes.", "A calculation may also rest on runs that weren't added for it."]}}